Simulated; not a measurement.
{"formula": "TiO2", "space_group": "P4_2/mnm", "property": "Bader charges", "method": {"name": "r²SCAN, with Bader's analysis of the density", "program": "our DFT code", "known_error": "In our tests on over 100 crystals, our DFT code's and VASP's mean charges of an element differed by 0.01 e in the median, and by about 0.3 e at most, in perchlorates, where our DFT code's match a calculation with all the electrons."}, "notes": ["A Bader charge is not an oxidation state: in a salt it's usually smaller, and in an alloy it also counts how the atoms share the space.", "Our own script averages the atoms' charges, and gives any maximum of the density on a bond between two like atoms of a non-metal or metalloid to those atoms.", "The remaining notes are on the crystal's structure and ground state.", "A real form can lie above another if it is made at high pressure or temperature. DFT can also misrank two forms, as r²SCAN puts rutile above anatase, and hcp Co above bcc.", "The gap in r²SCAN is typically 20 to 30% too narrow, by our tests."], "values": {"mean_charges_e": {"Ti": 2.38, "O": -1.19}, "mean_basin_volumes_Å3": {"Ti": 6.8, "O": 12.2}}, "structure": {"cell": {"a": 4.597, "c": 2.953}, "sites": [["Ti", "2a", 0, 0, 0], ["O", "4f", 0.3046, 0.3046, 0]], "relaxed_in": "r²SCAN", "starting_structure": "a measured one from the Crystallography Open Database"}, "ground_state": {"method": "r²SCAN", "program": "our DFT code", "energy_above_hull_meV_per_atom": 14, "magnetic_order": "none"}, "notes_on_the_results": {"notes": ["The remaining notes are on the crystal's structure and ground state.", "The crystal lies 14 meV per atom above another structure of this formula, a measured one (COD 7206075) in space group I4_1/amd."]}, "run_times": {"this_property": ["Our DFT code, r²SCAN single point with Bader charges (6 atoms, 576 k-points): 4 s on 4 vCPUs (AMD EPYC)."]}}